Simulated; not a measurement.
{"formula": "Al2Mo3O12", "space_group": "Pbcn", "property": "point defect", "of": {"defect": "interstitial H"}, "method": {"name": "HSE06 supercell at one k-point, with the atoms held where r²SCAN left them after a search in PBEsol, and corrected for its size", "program": "VASP 6.6.1, with our DFT code for the band gap and the permittivities, and pydefect 0.10.1 for the correction", "known_error": "This sort of defect wasn't checked systematically, but donors' levels deeper than 0.1 eV were 0.3 eV from measured ones on average, and anion vacancies' 0.5 eV."}, "notes": ["Charges from +1 to −1 were calculated, in a supercell of 68 atoms whose images lie 9.0 Å apart. There, at one mean-value k-point, away from Γ, VASP relaxed eleven defect structures with PBEsol, and then, with r²SCAN, the best at each charge that the defect held. A relaxation stops, often at its first step in the second functional, once it is predicted to gain under 4 meV more in the first or 8 meV in the second, and that gain is counted. One that runs out of steps may have up to 50 meV left. The size correction (after Kumagai and Oba) uses a static permittivity of 6.3 to 6.7 by axis.", "Only its likeliest places were calculated, so a lower one may have been missed. Only the nearest neighbours are listed, so longer bonds may be left out.", "The remaining notes are on the crystal's structure and ground state.", "In a wide-gap oxide of Ti, V, Nb, Ta, Mo or W, the gap in r²SCAN is typically 0 to 15% below the measured edge of absorption, by our tests."], "caution": "Some of these results are doubtful; see the notes after them.", "values": {"host_band_gap_eV": 5.28, "stable_charges": [1, 0, -1], "transition_levels": [{"charges": "+1/0", "above_valence_band_eV": 3.75, "below_conduction_band_eV": 1.54}, {"charges": "0/-1", "above_valence_band_eV": 5.12, "below_conduction_band_eV": 0.17}]}, "structure": {"cell": {"a": 12.541, "b": 9.048, "c": 9.13}, "sites": [["Al", "8d", 0.1195, 0.2502, 0.0356], ["Mo", "4c", 0, 0.5242, 0.25], ["Mo", "8d", 0.1452, 0.1019, 0.3799], ["O", "8d", 0.0208, 0.1796, 0.4239], ["O", "8d", 0.0628, 0.3652, 0.8825], ["O", "8d", 0.0965, 0.4102, 0.1667], ["O", "8d", 0.1401, 0.0906, 0.9069], ["O", "8d", 0.1722, 0.1365, 0.1935], ["O", "8d", 0.2439, 0.1802, 0.4929]], "relaxed_in": "r²SCAN", "starting_structure": "a calculated one from the Materials Project"}, "ground_state": {"method": "r²SCAN", "program": "our DFT code", "energy_above_hull_meV_per_atom": 0, "magnetic_order": "none"}, "notes_on_the_results": {"notes": ["VASP then ran HSE06 on three of the defect's structures and on the perfect cell, with the atoms held. Those are the states that were stable in r²SCAN or might become so, and the hybrid hasn't tested any other charge. The valence-band top is the perfect cell's highest level, moved by r²SCAN's step from its k-point to the true top, and the gap of 5.3 eV is HSE06's by our DFT code.", "As the Fermi level rises through the gap, the defect's charge goes from +1 to 0, then −1. (+1/0) lies 3.75 eV above the valence-band top and 1.54 eV below the conduction-band bottom. (0/−1) lies 5.12 eV above the valence-band top and 0.17 eV below the conduction-band bottom.", "Counting from the valence-band top, the study from r²SCAN's energies, in the same gap, has (+1/0) at 3.85 eV; (0/−1) at 4.78 eV.", "At a charge of +1, it has 1 O at 1.00 Å. At a charge of 0, with one unpaired electron and 84% of the atoms' spin on one Mo, it has 1 O at 0.99 Å. At a charge of −1, it has 2 Mo at 2.04 Å and 4 O at 2.37 to 2.40 Å.", "In the study in r²SCAN, the last electron at a charge of −1 is bound hardly more deeply, if at all, than one that traps itself in the perfect crystal, which gains 0.88 eV with its self-interaction avoided. So it may belong or pass to the host, and that charge may not be stable. In such a compound of Mo, HSE06's gap may be too wide as well as too narrow, and the levels' depths err with it."]}, "run_times": {"this_property": ["Our DFT code, r²SCAN single point (68 atoms, 8 k-points): 30 s on 4 vCPUs (Intel Xeon).", "Our DFT code, HSE06 single point with band energies (68 atoms, 4 k-points, bands at 2 k-points): 4.0 min on 32 vCPUs (AMD EPYC).", "Our DFT code, r²SCAN single point with band energies (68 atoms, 24 k-points, bands at 4 k-points): 24 s on 16 vCPUs (AMD EPYC).", "Our DFT code, r²SCAN DFPT Γ-point phonons, permittivity and Born charges with their ground state (68 atoms, 8 k-points, further k-points of its own for the field's response): 5.5 min on 16 vCPUs (AMD EPYC).", "pydefect, finite-size charge corrections, 13 runs: 2 to 3 s each on 4 vCPUs, summing to 37 s.", "Its runs, timed or not, include those on the perfect crystal, and the semilocal search for the defect's structures."]}}